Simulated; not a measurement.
{"subject": "A step of wet etching: the Al–As bond of Al(OH)₂(H₂O)–AsH₂, attacked in water by water, with 3 further water molecules", "context": "The cluster is a free molecule that stands for one site of AlAs, with no lattice to hold it. A metal starts with at most four neighbours here, fewer than it has in many solids, and so may react far more easily than its film. Its levels include its uptake of water, which is taken to be fast, so they aren't like for like with a nonmetal's. It can take up only the case's own few waters, which it shares with any second metal, so it may still have too few. The etchant is met in rinses and every aqueous bath. Clusters and etchants are crossed systematically, so this needn't be a workable etch, and one step's rate isn't a film's etch rate.", "cluster_smiles": "[OH][Al:1]([OH])(<-[OH2])[AsH2:2]", "etchant_smiles": "[OH2:3]", "numbered_atoms": "1 is the centre, 2 leaves it, and 3 or an atom like it attacks. Protons on N, O, S and halogens are free to move, so the names are of the starting forms.", "total_charge": 0, "method": {"search": "A learned potential (OrbMol-v2), with a correction for the solvent that we fitted to DFT, searched at random for the complexes, intermediates and saddles, with protons passing directly or by way of the other molecules. It kept only paths on which the named etchant breaks the named bond, though a water may bind the centre too, and which leave the cluster's other bonds whole. So an attack by another of the molecules, on another bond or on a capping group may be faster. Most of that search ran on a quicker network that we taught to copy the potential, which then refined the lowest. A second search tried more of the waters on each metal, and other ways of sharing them and their protons, at the minima and saddles of the likelier paths, and a third did so again at those that then seemed to decide the barrier. DFT converged those that seemed clearly lower, and ωB97M-V chose among them. B3LYP-D4 binds each of a metal's ligands about 10 kJ/mol more weakly than ωB97M-V. That, and its liking for H₃O⁺, were then allowed for in choosing those forms, the paths and the side wells. All structures are closed shells, so no path by way of radicals, or of the solid's own electrons and holes, was searched.", "structures_and_vibrations": "B3LYP-D4 in PySCF, in a C-PCM continuum of water with SMD's radii (but at least 2 Å for metals), then converged the lowest candidates, followed each saddle downhill to both its ends by relaxations in short steps, and gave the vibrations, by differences of its forces. Its basis is def2-SVP on H to F, and def2-TZVP on heavier atoms without the main groups' f functions, with diffuse functions on N, chalcogens and halogens. Every structure, vibration and energy here is from DFT or beyond. ", "energies": "Final energies are single points by PySCF, in the def2-TZVPD basis with density fitting, in SMD's continuum of water at 25 °C, with SMD18's radii for Br and I and at least 2 Å for each metal. Elements past Kr have def2's scalar-relativistic core potentials, and there is no other relativity, no spin–orbit coupling and no counterpoise correction. The second continuum is C-PCM, with 1.2 times the van der Waals radii (1.32 Å for H, and at least 2.4 Å for metals) and no surface tensions. The values in a vacuum are on the same structures. There most ions with two or more negative charges don't bind their last electrons, which only the basis holds in. CCSD(T) is a composite estimate of its basis limit in a vacuum, with ωB97M-V's solvation energy added: Hartree–Fock in quadruple zeta, MP2's correlation extrapolated from triple and quadruple zeta (both by PySCF), and Psi4's DLPNO-CCSD(T) less its local MP2 in triple zeta, with its normal cut-offs, but for a tight one on pairs and looser ones on triples. The bases are jun-cc-pV(n+d)Z for H, B to F and Al to Cl, cc-pwCVnZ for the d block, and aug-cc-pwCVnZ less its highest diffuse shell for the heavier p block, with core potentials from Cu on. The d block's outer cores and the heavier p block's d shells are correlated, and other cores are frozen. On 14 small reactions of ours, the local approximation was 0.014 eV (0.6% of their mean size) from canonical CCSD(T) on average, and at most 0.04 eV (3%), and bound every complex a little too weakly.", "charges_and_bond_orders": "Charges, Wiberg's bond orders (both in intrinsic atomic orbitals) and frontier levels are ωB97M-V's in SMD. Atoms are numbered by their lines in that point's own structure, and angles are in degrees.", "free_energies": "A free energy adds to each method's energy the zero-point and thermal terms of a rigid rotor and harmonic oscillator, with Grimme's free-rotor entropy for soft modes, at 1 mol/L. Each state is the lowest arrangement that was found for it, with no symmetry number or entropy of conformers, so values are for one bond. Changes of conformer and of hydrogen bonds, the moves of protons away from an intermediate's centre or within the reactants' and products' complexes, and a metal's uptake of water are all taken to be fast.", "barriers_and_rates": "The barrier is the largest rise in free energy along the path, from the separate reactants, their complex, or any intermediate that is reached before that rise's top. B3LYP-D4, with estimated thermal terms, judges which minima off the path are so reached. But where such a minimum seemed deep enough to raise the barrier, and its way in lay within about 30 kJ/mol of that top, ωB97M-V at 25 °C settles it for all methods. Every method's barrier is along the path that is lowest by ωB97M-V, which needn't be its own lowest. Rates are Eyring's, with no tunnelling or recrossing. The continuum is that of pure water at 25 °C at every temperature, which is a rough stand-in for a hot or concentrated bath, and its own entropy is counted in the energy. Bringing molecules together costs a gas's entropy here, so a barrier from the separate reactants probably grows too fast with temperature, by roughly 15 kJ/mol in 100 K, and these rates give no reliable activation energy."}, "known_errors": "These calculations missed their check against measurements, in every method. On 31 measured rates of molecules in water, ωB97M-V's barriers are 13 kJ/mol (17%) off on average, which is over a hundredfold in rate. It orders 49 of 53 clearly different pairs of molecules' rates rightly, but its differences are about as far off as the measured ones are large. Against 19 etch rates of Si, Ge and their compounds, each taken as one site's barrier, it's 27 kJ/mol (30%) off, and orders only 16 of 21 clear pairs rightly, so it doesn't predict selectivities. Its 22 activation energies are 30 kJ/mol (51%) too low on average. No molecule tested an oxidation, fluoride's attack on Si, or any bond of Si or Ge but Si–O, and nothing tested HfO₂, ZrO₂, a low-k film or any III–V compound but AlN. For metals, ωB97M-V's barriers are 15 kJ/mol (29%) too low on average for eight exchanges on dissolved Al and Ga. Against nine etch rates of metals' oxides they are 44 (54%) too low, and order only 8 of 14 clear pairs rightly. In our own tests, three new searches in place of the one, with an earlier and less thorough way of following them up, moved 102 barriers by 4 kJ/mol (6%) on average, 13 of them by over 10, and by at most 26. Converging and vibrating the structures again in a triple-zeta basis on every atom moved 21 smaller cases' barriers by 1.2 kJ/mol (1.4%) on average, and by at most 4. The forces leave out the grid's response. Adding it, on a finer grid, moved 34 structures' free energies by 0.3 kJ/mol on average (0.4% of a typical barrier), and by at most 3.", "separate_reactants": {"about": "The zero of every level is the cluster alone at 1 mol/L, and the etchant together with its waters at 13.8 mol/L, which is pure water's 55.3 shared among such clusters, each in the continuum. Its metal has taken up no more water there, so the other levels include any that it then binds.", "cluster": {"centre": "Al2", "centre's_charge": 1.34, "centre's_neighbours": [{"atoms": "Al2–As5", "group": "AsH₂, which leaves", "length_ang": 2.455, "bond_order": 0.82, "charge": -0.32}, {"atoms": "Al2–O1", "group": "OH", "length_ang": 1.747, "bond_order": 0.64, "charge": -1.0, "hydrogen_bonds_accepted": 0, "angle_from_the_leaving_atom": 115}, {"atoms": "Al2–O3", "group": "OH", "length_ang": 1.746, "bond_order": 0.65, "charge": -0.99, "hydrogen_bonds_accepted": 0, "angle_from_the_leaving_atom": 116}, {"atoms": "Al2–O4", "group": "OH₂", "length_ang": 1.915, "bond_order": 0.35, "charge": -0.7, "hydrogen_bonds_accepted": 0, "angle_from_the_leaving_atom": 111}], "highest_filled_eV": -8.456, "lowest_empty_eV": 0.601}, "etchant_with_its_waters": {"molecules": "4 H₂O", "highest_filled_eV": -11.552}}, "mechanism": "hydrolysis, in which the metal's uptake of water isn't counted as a step of its own", "lowest_path_found": [{"point": "the reactants' complex", "molecules": "AlAsH₆O₃ + 4 H₂O", "free_energy_at_25_C_kJ_per_mol": {"ωB97M-V": -11.6, "PBE0-D3(BJ)": -21.7, "r²SCAN-D4": -22.8, "LC-ωPBE-D3(BJ)": -14.3, "ωB97M-V in C-PCM": -23.2}, "energy_without_thermal_terms_by_ωB97M-V_kJ_per_mol": -63.8, "centre": "Al2", "centre's_charge": 1.32, "centre's_neighbours": [{"atoms": "Al2–As5", "group": "AsH₂, which leaves", "length_ang": 2.456, "bond_order": 0.83, "charge": -0.31}, {"atoms": "Al2–O1", "group": "OH₂", "length_ang": 1.846, "bond_order": 0.43, "charge": -0.76, "hydrogen_bonds_accepted": 0, "angle_from_the_leaving_atom": 105}, {"atoms": "Al2–O3", "group": "OH", "length_ang": 1.762, "bond_order": 0.6, "charge": -0.94, "hydrogen_bonds_accepted": 1, "angle_from_the_leaving_atom": 118}, {"atoms": "Al2–O4", "group": "OH", "length_ang": 1.766, "bond_order": 0.59, "charge": -0.94, "hydrogen_bonds_accepted": 1, "angle_from_the_leaving_atom": 114}]}, {"point": "saddle 1", "what": "Between the two ends of its descents, Al2–As5 breaks.", "unstable_mode_per_cm": "126i", "that_mode_mostly_changes": ["Al2–As5"], "free_energy_at_25_C_kJ_per_mol": {"ωB97M-V": 25.1, "PBE0-D3(BJ)": 20.3, "r²SCAN-D4": 12.5, "LC-ωPBE-D3(BJ)": 30.5, "ωB97M-V in C-PCM": 18.4}, "energy_without_thermal_terms_by_ωB97M-V_kJ_per_mol": -26.1, "centre": "Al2", "centre's_charge": 1.5, "centre's_neighbours": [{"atoms": "Al2–As5", "group": "AsH₂, which leaves", "length_ang": 3.323, "bond_order": 0.23, "charge": -0.62}, {"atoms": "Al2–O1", "group": "OH", "length_ang": 1.732, "bond_order": 0.67, "charge": -0.98, "hydrogen_bonds_accepted": 0, "angle_from_the_leaving_atom": 84}, {"atoms": "Al2–O3", "group": "OH₂", "length_ang": 1.847, "bond_order": 0.42, "charge": -0.73, "hydrogen_bonds_accepted": 0, "angle_from_the_leaving_atom": 171}, {"atoms": "Al2–O4", "group": "OH", "length_ang": 1.75, "bond_order": 0.6, "charge": -0.94, "hydrogen_bonds_accepted": 1, "angle_from_the_leaving_atom": 84}, {"atoms": "Al2–O8", "group": "OH₂", "length_ang": 1.846, "bond_order": 0.41, "charge": -0.76, "hydrogen_bonds_accepted": 0, "angle_from_the_leaving_atom": 71}], "other_imaginary_modes_counted_as_real_per_cm": ["36i"]}, {"point": "intermediate 1", "what": "an intermediate with the bond broken, and no new group other than water on the metal", "molecules": "AlH₈O₅⁺ + AsH₂⁻ + 2 H₂O", "free_energy_at_25_C_kJ_per_mol": {"ωB97M-V": 5.7, "PBE0-D3(BJ)": 6.0, "r²SCAN-D4": -9.3, "LC-ωPBE-D3(BJ)": 12.4, "ωB97M-V in C-PCM": 7.4}, "energy_without_thermal_terms_by_ωB97M-V_kJ_per_mol": -53.4, "centre": "Al2", "centre's_charge": 1.52, "centre's_neighbours": [{"atoms": "Al2–As5", "group": "AsH₂, which leaves", "length_ang": 4.284, "bond_order": 0, "charge": -0.59}, {"atoms": "Al2–O1", "group": "OH₂", "length_ang": 1.946, "bond_order": 0.36, "charge": -0.72, "hydrogen_bonds_accepted": 0, "angle_from_the_leaving_atom": 121}, {"atoms": "Al2–O3", "group": "OH", "length_ang": 1.752, "bond_order": 0.65, "charge": -0.99, "hydrogen_bonds_accepted": 0, "angle_from_the_leaving_atom": 135}, {"atoms": "Al2–O4", "group": "OH₂", "length_ang": 1.875, "bond_order": 0.4, "charge": -0.73, "hydrogen_bonds_accepted": 0, "angle_from_the_leaving_atom": 43}, {"atoms": "Al2–O6", "group": "OH₂", "length_ang": 1.991, "bond_order": 0.32, "charge": -0.69, "hydrogen_bonds_accepted": 0, "angle_from_the_leaving_atom": 56}, {"atoms": "Al2–O8", "group": "OH", "length_ang": 1.768, "bond_order": 0.58, "charge": -0.95, "hydrogen_bonds_accepted": 1, "angle_from_the_leaving_atom": 83}]}, {"point": "saddle 2", "what": "Between the two ends of its descents, H13 moves from O4 to As5.", "unstable_mode_per_cm": "902i", "that_mode_mostly_changes": ["As5–H13", "O4–H13"], "free_energy_at_25_C_kJ_per_mol": {"ωB97M-V": 1.8, "PBE0-D3(BJ)": 0.2, "r²SCAN-D4": -17.7, "LC-ωPBE-D3(BJ)": 7.0, "ωB97M-V in C-PCM": 1.4}, "energy_without_thermal_terms_by_ωB97M-V_kJ_per_mol": -47.3, "note": "By ωB97M-V, with the thermal terms, it lies under a neighbouring minimum, and so is no barrier from that side.", "centre": "Al2", "centre's_charge": 1.51, "centre's_neighbours": [{"atoms": "Al2–As5", "group": "AsH₂, which leaves", "length_ang": 4.219, "bond_order": 0, "charge": -0.47}, {"atoms": "Al2–O1", "group": "OH₂", "length_ang": 1.955, "bond_order": 0.35, "charge": -0.72, "hydrogen_bonds_accepted": 0, "angle_from_the_leaving_atom": 119}, {"atoms": "Al2–O3", "group": "OH", "length_ang": 1.756, "bond_order": 0.64, "charge": -0.99, "hydrogen_bonds_accepted": 0, "angle_from_the_leaving_atom": 137}, {"atoms": "Al2–O4", "group": "OH₂", "length_ang": 1.847, "bond_order": 0.44, "charge": -0.78, "hydrogen_bonds_accepted": 0, "angle_from_the_leaving_atom": 41}, {"atoms": "Al2–O6", "group": "OH₂", "length_ang": 2.007, "bond_order": 0.31, "charge": -0.69, "hydrogen_bonds_accepted": 0, "angle_from_the_leaving_atom": 59}, {"atoms": "Al2–O8", "group": "OH", "length_ang": 1.772, "bond_order": 0.57, "charge": -0.95, "hydrogen_bonds_accepted": 1, "angle_from_the_leaving_atom": 82}], "other_changing_bonds": [{"atoms": "O4–H13", "length_ang": 1.173, "bond_order": 0.46}, {"atoms": "As5–H13", "length_ang": 1.913, "bond_order": 0.44}]}, {"point": "the products' complex", "molecules": "AlH₅O₄ + AsH₃ + 3 H₂O", "free_energy_at_25_C_kJ_per_mol": {"ωB97M-V": -80.7, "PBE0-D3(BJ)": -78.2, "r²SCAN-D4": -88.9, "LC-ωPBE-D3(BJ)": -77.8, "ωB97M-V in C-PCM": -79.7}, "energy_without_thermal_terms_by_ωB97M-V_kJ_per_mol": -117.2, "centre": "Al2", "centre's_charge": 1.55, "centre's_neighbours": [{"atoms": "Al2–As5", "group": "AsH₃, which leaves", "length_ang": 4.051, "bond_order": 0, "charge": 0.13}, {"atoms": "Al2–O1", "group": "OH", "length_ang": 1.741, "bond_order": 0.66, "charge": -0.98, "hydrogen_bonds_accepted": 0}, {"atoms": "Al2–O3", "group": "OH", "length_ang": 1.758, "bond_order": 0.59, "charge": -0.95, "hydrogen_bonds_accepted": 1}, {"atoms": "Al2–O4", "group": "OH", "length_ang": 1.754, "bond_order": 0.6, "charge": -0.94, "hydrogen_bonds_accepted": 1}, {"atoms": "Al2–O8", "group": "OH₂", "length_ang": 1.857, "bond_order": 0.4, "charge": -0.74, "hydrogen_bonds_accepted": 0}], "imaginary_modes_counted_as_real_per_cm": ["56i", "14i", "5i"]}], "barrier": {"at_25_C_kJ_per_mol": {"ωB97M-V": 36.7, "PBE0-D3(BJ)": 42.0, "r²SCAN-D4": 35.2, "LC-ωPBE-D3(BJ)": 44.8, "ωB97M-V in C-PCM": 41.7}, "range_over_the_methods_kJ_per_mol": 9.6, "that_range_as_percent_of_ωB97M-V's_barrier": 26, "by_ωB97M-V_it_runs": "from the reactants' complex to saddle 1", "its_parts_by_ωB97M-V_kJ_per_mol": {"energy_in_a_vacuum": 107.7, "the_continuum": -70.0, "zero_point_energy": -4.2, "thermal_enthalpy": -2.1, "minus_T_times_entropy": 5.3}, "the_same_rise_by_the_structures'_B3LYP-D4_kJ_per_mol": 52.0}, "rates": [{"celsius": 25, "barrier_by_ωB97M-V_kJ_per_mol": 36.7, "log10_of_the_rate_per_second_in_pure_water": {"ωB97M-V": 6.4, "PBE0-D3(BJ)": 5.4, "r²SCAN-D4": 6.6, "LC-ωPBE-D3(BJ)": 4.9, "ωB97M-V in C-PCM": 5.5}}, {"celsius": 80, "barrier_by_ωB97M-V_kJ_per_mol": 37.4, "log10_of_the_rate_per_second_in_pure_water": {"ωB97M-V": 7.3, "PBE0-D3(BJ)": 6.5, "r²SCAN-D4": 7.5, "LC-ωPBE-D3(BJ)": 6.1, "ωB97M-V in C-PCM": 6.6}}, {"celsius": 160, "barrier_by_ωB97M-V_kJ_per_mol": 49.5, "log10_of_the_rate_per_second_in_pure_water": {"ωB97M-V": 7.0, "PBE0-D3(BJ)": 7.6, "r²SCAN-D4": 8.5, "LC-ωPBE-D3(BJ)": 6.3, "ωB97M-V in C-PCM": 7.7}}], "another_path": {"mechanism": "hydrolysis, in which the metal's uptake of water isn't counted as a step of its own", "points": ["the reactants' complex", {"point": "saddle 3", "what": "Between the two ends of its descents, H19 moves from O7 to As5.", "unstable_mode_per_cm": "1146i", "that_mode_mostly_changes": ["O7–H19", "As5–H19"], "free_energy_at_25_C_kJ_per_mol": {"ωB97M-V": 42.4, "PBE0-D3(BJ)": 24.2, "r²SCAN-D4": 18.6, "LC-ωPBE-D3(BJ)": 32.0, "ωB97M-V in C-PCM": 39.9}, "energy_without_thermal_terms_by_ωB97M-V_kJ_per_mol": -4.1, "centre": "Al2", "centre's_charge": 1.38, "centre's_neighbours": [{"atoms": "Al2–As5", "group": "AsH₃, which leaves", "length_ang": 2.488, "bond_order": 0.65, "charge": -0.07}, {"atoms": "Al2–O1", "group": "OH", "length_ang": 1.751, "bond_order": 0.65, "charge": -0.99, "hydrogen_bonds_accepted": 0, "angle_from_the_leaving_atom": 113}, {"atoms": "Al2–O3", "group": "OH", "length_ang": 1.767, "bond_order": 0.57, "charge": -0.94, "hydrogen_bonds_accepted": 1, "angle_from_the_leaving_atom": 106}, {"atoms": "Al2–O4", "group": "OH", "length_ang": 1.765, "bond_order": 0.58, "charge": -0.95, "hydrogen_bonds_accepted": 1, "angle_from_the_leaving_atom": 106}], "other_changing_bonds": [{"atoms": "As5–H19", "length_ang": 1.759, "bond_order": 0.56}, {"atoms": "O7–H19", "length_ang": 1.275, "bond_order": 0.36}]}, {"point": "intermediate 2", "what": "an intermediate with the bond whole, and no new group other than water on the metal", "molecules": "AlAsH₆O₃ + 4 H₂O", "free_energy_at_25_C_kJ_per_mol": {"ωB97M-V": -16.0, "PBE0-D3(BJ)": -18.8, "r²SCAN-D4": -21.8, "LC-ωPBE-D3(BJ)": -25.5, "ωB97M-V in C-PCM": -3.5}, "energy_without_thermal_terms_by_ωB97M-V_kJ_per_mol": -58.8, "centre": "Al2", "centre's_charge": 1.43, "centre's_neighbours": [{"atoms": "Al2–As5", "group": "AsH₃, which leaves", "length_ang": 2.544, "bond_order": 0.54, "charge": 0.3}, {"atoms": "Al2–O1", "group": "OH", "length_ang": 1.744, "bond_order": 0.62, "charge": -0.94, "hydrogen_bonds_accepted": 1, "angle_from_the_leaving_atom": 106}, {"atoms": "Al2–O3", "group": "OH", "length_ang": 1.739, "bond_order": 0.62, "charge": -0.96, "hydrogen_bonds_accepted": 1, "angle_from_the_leaving_atom": 104}, {"atoms": "Al2–O4", "group": "OH", "length_ang": 1.75, "bond_order": 0.61, "charge": -0.94, "hydrogen_bonds_accepted": 1, "angle_from_the_leaving_atom": 104}]}, {"point": "saddle 4", "what": "Between the two ends of its descents, Al2–O9 forms and Al2–As5 breaks.", "unstable_mode_per_cm": "68i", "that_mode_mostly_changes": ["Al2–O9"], "free_energy_at_25_C_kJ_per_mol": {"ωB97M-V": -9.2, "PBE0-D3(BJ)": -6.4, "r²SCAN-D4": -11.7, "LC-ωPBE-D3(BJ)": -17.2, "ωB97M-V in C-PCM": 7.1}, "energy_without_thermal_terms_by_ωB97M-V_kJ_per_mol": -51.6, "centre": "Al2", "centre's_charge": 1.38, "centre's_neighbours": [{"atoms": "Al2–As5", "group": "AsH₃, which leaves", "length_ang": 2.544, "bond_order": 0.57, "charge": 0.33}, {"atoms": "Al2–O1", "group": "OH", "length_ang": 1.748, "bond_order": 0.62, "charge": -0.95, "hydrogen_bonds_accepted": 1, "angle_from_the_leaving_atom": 99}, {"atoms": "Al2–O3", "group": "OH", "length_ang": 1.74, "bond_order": 0.67, "charge": -0.98, "hydrogen_bonds_accepted": 0, "angle_from_the_leaving_atom": 101}, {"atoms": "Al2–O4", "group": "OH", "length_ang": 1.765, "bond_order": 0.55, "charge": -0.91, "hydrogen_bonds_accepted": 2, "angle_from_the_leaving_atom": 103}, {"atoms": "Al2–O9", "group": "OH₂", "length_ang": 3.048, "bond_order": 0.08, "charge": -0.79, "hydrogen_bonds_accepted": 0, "angle_from_the_leaving_atom": 173}]}, "the products' complex"], "barrier_at_25_C_kJ_per_mol": {"ωB97M-V": 54.0, "PBE0-D3(BJ)": 45.9, "r²SCAN-D4": 41.4, "LC-ωPBE-D3(BJ)": 46.3, "ωB97M-V in C-PCM": 63.2}}, "net_reaction": {"about": "That bond's reaction with the neutral reagent, between separate molecules in the continuum with no explicit water, each at 1 mol/L but for water, which is pure. Against eight measured equilibria, ωB97M-V's net reactions are 28 kJ/mol (109%) too favourable for the four in which HF replaces a borate's OH, and 6 (47%) off on average for the rest.", "smiles": "O + [OH][Al]([OH])(<-[OH2])[AsH2] >> [AsH3] + [OH][Al]([OH])([OH])<-[OH2]", "free_energy_at_25_C_kJ_per_mol": {"ωB97M-V": -86.1, "PBE0-D3(BJ)": -73.0, "r²SCAN-D4": -85.3, "LC-ωPBE-D3(BJ)": -78.1, "CCSD(T)": -84.4, "ωB97M-V in C-PCM": -84.5}, "energy_without_thermal_terms_by_ωB97M-V_kJ_per_mol": -66.6}, "other_saddles_or_held_points": {"about": "These are the structures' own B3LYP-D4 energies, with no thermal terms, above the reactants' complex. None is on the paths above.", "list": [{"between": ["the reactants' complex", "the products' complex"], "is_a_saddle": true, "energy_kJ_per_mol": 76.6, "changing_bonds_ang": ["Al–As 2.66", "As–H 1.90", "O–H 1.15", "O–H 1.04", "O–H 1.49"]}]}, "starts_in_the_search": 9525, "series": ["Al(OH)₂(H₂O) bound to an element of group V, in which what changes is the group that leaves", "M(OH)₂(H₂O)–AsH₂, in which what changes is the element M", "Al(OH)₂(H₂O)–AsH₂ with each etchant"], "structures_ang": {"the separate cluster": ["O 0.458 1.807 -0.944", "Al -0.248 0.541 0.032", "O -1.891 0.882 0.514", "O -0.658 -0.780 -1.293", "As 1.225 -0.371 1.772", "H 1.418 1.811 -1.053", "H -2.032 1.313 1.367", "H 0.033 -1.028 -1.933", "H -1.110 -1.601 -1.029", "H 2.277 -0.845 0.769", "H 0.527 -1.729 1.798"], "the reactants' complex": ["O -0.556 0.832 -0.481", "Al 0.751 -0.460 -0.655", "O 2.282 0.344 -0.316", "O 0.383 -1.578 0.662", "As 0.408 -1.424 -2.888", "O -2.966 -0.132 -0.675", "O 2.307 1.979 1.817", "O -2.197 -2.341 0.685", "O -0.335 2.455 1.540", "H -0.509 1.488 0.292", "H 2.747 0.753 -1.059", "H -1.231 -2.100 0.734", "H 0.984 -2.325 0.789", "H 1.545 -2.435 -2.746", "H 1.295 -0.409 -3.607", "H -3.169 -0.387 -1.589", "H -2.791 -0.987 -0.196", "H 2.356 1.348 1.047", "H 2.546 1.453 2.595", "H -1.517 0.521 -0.584", "H -2.509 -2.338 1.602", "H -0.459 3.387 1.304", "H 0.637 2.355 1.730"], "saddle 1": ["O 0.612 -2.636 1.496", "Al 0.338 -1.194 0.577", "O 1.883 -0.256 0.958", "O 0.391 -1.107 -1.169", "As -2.683 -2.482 0.073", "O -1.112 2.253 0.216", "O 0.363 1.462 -1.927", "O -0.917 -0.067 1.329", "O 2.549 1.800 -0.388", "H -0.125 -3.259 1.548", "H 2.184 0.576 0.425", "H -0.304 -1.606 -1.623", "H 2.168 -0.152 1.880", "H -3.749 -1.452 -0.322", "H -3.378 -2.781 1.406", "H -0.608 2.102 -0.622", "H -0.625 2.944 0.692", "H 0.218 1.609 -2.874", "H 0.337 0.476 -1.773", "H -1.003 0.875 0.931", "H -1.761 -0.577 1.113", "H 3.382 1.671 -0.867", "H 1.838 1.802 -1.080"], "intermediate 1": ["O -1.027 0.278 -2.067", "Al 0.674 0.253 -1.122", "O 1.534 1.137 -2.366", "O -0.119 1.192 0.295", "As 0.799 0.184 3.160", "O 2.348 0.313 -0.044", "O -3.016 -0.611 -0.636", "O 0.549 -1.500 -0.931", "O -1.307 -1.933 1.000", "H -1.272 1.104 -2.514", "H 1.064 1.339 -3.185", "H -1.087 1.280 0.297", "H 0.166 0.902 1.280", "H 1.549 1.457 3.565", "H 2.097 -0.513 2.725", "H -3.484 0.098 -0.169", "H 2.896 1.109 -0.148", "H -2.492 -1.089 0.062", "H -1.845 -0.037 -1.555", "H 1.346 -1.950 -0.619", "H -0.593 -1.830 0.314", "H 2.231 0.183 0.926", "H -1.012 -1.365 1.732"], "saddle 2": ["O -1.036 0.282 -2.045", "Al 0.678 0.277 -1.106", "O 1.524 1.123 -2.391", "O -0.049 1.228 0.300", "As 0.711 0.214 3.113", "O 2.411 0.319 -0.093", "O -3.034 -0.613 -0.618", "O 0.558 -1.479 -0.898", "O -1.332 -2.004 0.958", "H -1.285 1.104 -2.494", "H 1.035 1.319 -3.200", "H -1.012 1.352 0.293", "H 0.231 0.882 1.385", "H 1.439 1.473 3.589", "H 2.022 -0.463 2.690", "H -3.481 0.091 -0.123", "H 2.957 1.113 -0.217", "H -2.510 -1.121 0.058", "H -1.850 -0.030 -1.527", "H 1.359 -1.925 -0.593", "H -0.596 -1.847 0.303", "H 2.335 0.189 0.876", "H -1.073 -1.486 1.739"], "the products' complex": ["O -0.829 -0.714 -2.743", "Al 0.212 -0.232 -1.434", "O 0.135 1.456 -0.948", "O 1.910 -0.655 -1.544", "As -3.430 0.305 0.257", "O 3.270 -1.031 0.764", "O 0.418 1.810 1.730", "O -0.460 -1.254 -0.038", "O 0.885 -0.858 2.087", "H -0.782 -0.229 -3.577", "H -0.701 1.909 -1.129", "H 0.059 -1.158 0.857", "H 2.142 -1.383 -2.139", "H -3.168 1.658 -0.388", "H -4.097 0.897 1.490", "H 0.345 1.730 0.741", "H 3.682 -1.907 0.729", "H 1.171 2.399 1.884", "H -4.739 0.079 -0.484", "H -1.403 -1.050 0.164", "H 0.762 0.126 2.105", "H 2.817 -0.918 -0.116", "H 1.802 -0.979 1.732"], "saddle 3": ["O 0.896 3.266 1.862", "Al 0.318 1.896 0.938", "O 0.488 2.213 -0.792", "O -1.385 1.473 1.132", "As 1.593 -0.196 1.377", "O 0.105 0.004 -2.258", "O 1.004 -2.115 -0.873", "O -1.374 -2.847 0.071", "O -2.218 -0.387 -0.688", "H 1.084 3.134 2.801", "H 1.276 2.699 -1.073", "H -1.787 -1.973 -0.167", "H -1.684 1.236 2.020", "H 3.054 0.109 1.604", "H 1.265 -0.734 2.749", "H 0.304 0.858 -1.776", "H 0.205 0.188 -3.204", "H 0.728 -1.387 -1.500", "H 1.359 -1.416 0.132", "H 0.137 -2.513 -0.557", "H -1.877 -3.513 -0.422", "H -1.532 -0.272 -1.378", "H -1.960 0.277 0.004"], "intermediate 2": ["O -0.931 -2.387 -0.446", "Al 0.212 -1.089 -0.225", "O -0.081 0.156 -1.404", "O 1.907 -1.495 -0.062", "As -0.389 0.017 1.985", "O -3.489 -1.297 -0.165", "O -2.586 1.171 -1.196", "O 3.336 0.756 0.438", "O 1.653 2.317 -1.064", "H -2.625 -1.763 -0.237", "H 0.503 0.946 -1.344", "H 2.883 -0.112 0.270", "H 2.148 -2.230 0.519", "H -1.715 0.718 2.060", "H 0.529 1.106 2.464", "H 4.213 0.670 0.037", "H -0.460 -0.843 3.216", "H -0.800 -3.204 0.055", "H -1.661 0.823 -1.315", "H -2.907 1.344 -2.093", "H 1.244 2.969 -0.475", "H 2.303 1.832 -0.496", "H -3.287 -0.405 -0.522"], "saddle 4": ["O 0.750 -1.335 -0.622", "Al 0.838 -0.190 0.696", "O 2.304 0.025 1.608", "O -0.107 1.257 0.340", "As -0.599 -1.426 2.394", "O -1.934 -1.816 -1.150", "O 0.389 1.984 -2.238", "O -2.740 0.719 -0.165", "O 2.833 1.031 -1.257", "H -0.966 -1.702 -1.006", "H 3.020 0.438 1.103", "H -3.189 0.613 0.687", "H 0.002 2.019 0.928", "H -2.065 -1.100 2.399", "H -0.268 -1.241 3.847", "H -1.807 0.955 0.069", "H -0.646 -2.925 2.308", "H 1.240 -1.114 -1.427", "H 0.096 1.749 -1.322", "H -0.074 1.360 -2.817", "H 3.189 0.314 -1.801", "H 2.044 1.353 -1.749", "H -2.310 -0.970 -0.824"]}, "run_times": ["search by a learned potential (OrbMol-v2) plus a model of solvation, 6 runs (11 to 23 atoms): 92 to 1,303 s each on 16 vCPUs (AMD EPYC, Intel Xeon).", "convergence of saddles, with the descents to their ends, by B3LYP-D4 in C-PCM water, in PySCF, 7 runs (23 atoms): 436 to 1,362 s each on 8 vCPUs (AMD EPYC, Intel Xeon).", "relaxation of the lowest candidates by B3LYP-D4 in C-PCM water, in PySCF, 6 runs (23 atoms): 37 to 471 s each on 8 vCPUs (AMD EPYC, Intel Xeon).", "vibrations by B3LYP-D4 in C-PCM water, in PySCF, 10 runs (23 atoms): 477 to 993 s each on 16 vCPUs (AMD EPYC, Intel Xeon).", "def2-TZVPD single points in PySCF, in four functionals in SMD water, and in ωB97M-V also in C-PCM and a vacuum, 16 runs (3 to 23 atoms): 18 to 910 s each on 4 vCPUs (AMD EPYC, Intel Xeon).", "relaxation of the lowest candidates by B3LYP-D4 in C-PCM water, in PySCF, 5 runs (3 to 12 atoms): 17 to 145 s each on 4 vCPUs (AMD EPYC).", "vibrations by B3LYP-D4 in C-PCM water, in PySCF, 5 runs (3 to 12 atoms): 7 to 235 s each on 4 vCPUs (AMD EPYC, Intel Xeon).", "search by a learned potential (OrbMol-v2) plus a model of solvation, 3 runs (3 to 10 atoms): 10 to 229 s each on 4 vCPUs (AMD EPYC)."]}